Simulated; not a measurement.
{"series": "Pb at charge 0 in amorphous films", "what_changes": "the film", "about": "These values are gathered from the members' own records, and the series may have further members that aren't given here. A pair of members is compared in the methods that have both. The methods disagree on it if two put it in opposite orders, each by more than any stated margin, and it's otherwise too close to tell if one is within that margin. Signs are counted likewise. A percentage is null where the mean size is within the margin. Agreement between methods doesn't show that they're right.", "quantities": [{"quantity": "the barrier to moving 10 Å from the lowest site, in eV", "methods_and_checks": ["Plane-wave PAW DFT, at Γ, as means over one to four periodic amorphous cells. The cells were quenched by a learned potential, or built by bond switching with an assumed chemistry and annealed by one, and then relaxed by DFT. r²SCAN found the structures. The other methods are single points at its lowest sites and its one or two highest tops, and may themselves prefer others. DD-PBE0 is PBE0 with 1/ε∞ of exact exchange. The guest is one added atom, and a charge is the whole cell's. The barriers missed their check, as singly charged ions' barriers in SiO₂ and As₂Se₃ were about a quarter too low, and most other films and charges are unchecked. Cells scatter by about 20%, and barriers over 2.8 eV are usually too high, as lower chains are missed."], "members": [{"member": "amorphous As₂Se₃", "note": "Some have doubts on their state or path.", "r²SCAN": 1.43, "r²SCAN+rVV10": 1.42, "PBEsol": 1.08, "HSE06": 1.45, "DD-PBE0": 1.35}, {"member": "amorphous GeSe", "r²SCAN": 1.1, "r²SCAN+rVV10": 1.11, "PBEsol": 0.91, "HSE06": 1.08, "DD-PBE0": 1.07}, {"member": "amorphous GeSe₂", "note": "Some have doubts on their state or path.", "r²SCAN": 1.51, "r²SCAN+rVV10": 1.51, "PBEsol": 1.32, "HSE06": 1.63, "DD-PBE0": 1.55}, {"member": "amorphous GeS₂", "note": "Some have doubts on their state or path.", "r²SCAN": 1.7, "r²SCAN+rVV10": 1.69, "PBEsol": 1.56}, {"member": "amorphous Ge₂As₃Se₅", "note": "Some have doubts on their state or path.", "r²SCAN": 1.53, "r²SCAN+rVV10": 1.53, "PBEsol": 1.24, "HSE06": 1.71, "DD-PBE0": 1.53}, {"member": "amorphous SiBCN with 8% H", "note": "Some have doubts on their state or path.", "r²SCAN": 2.09, "r²SCAN+rVV10": 2.1, "PBEsol": 1.89, "HSE06": 2.02, "DD-PBE0": 2.04}, {"member": "amorphous SiOCN with 11% H", "note": "Some have doubts on their state or path.", "r²SCAN": 2.61, "r²SCAN+rVV10": 2.58, "PBEsol": 2.46, "HSE06": 2.72}, {"member": "amorphous SiOₓ with x = 1.5", "note": "Some have doubts on their state or path.", "r²SCAN": 1.63, "r²SCAN+rVV10": 1.61, "PBEsol": 1.25, "HSE06": 1.66, "DD-PBE0": 1.74}, {"member": "amorphous Si₂N₂O", "note": "Some have doubts on their state or path.", "r²SCAN": 5.09, "r²SCAN+rVV10": 5.1, "PBEsol": 4.65, "HSE06": 5.1, "DD-PBE0": 5.15}, {"member": "amorphous Si₃N₄", "note": "Some have doubts on their state or path.", "r²SCAN": 6.62, "PBEsol": 6.21, "HSE06": 6.47, "DD-PBE0": 6.49}, {"member": "amorphous Si₄O₅N₂", "r²SCAN+rVV10": 3.27, "PBEsol": 3.02, "HSE06": 3.31, "DD-PBE0": 3.45}, {"member": "amorphous silicon oxycarbide with 9% C and no H", "note": "Some have doubts on their state or path.", "r²SCAN": 2.83, "PBEsol": 2.67, "HSE06": 2.9, "DD-PBE0": 3.05}, {"member": "amorphous sp²-bonded BN", "note": "Some have doubts on their state or path.", "r²SCAN": 4.98, "r²SCAN+rVV10": 4.97, "PBEsol": 4.57, "HSE06": 4.96, "DD-PBE0": 4.97}, {"member": "borophosphosilicate glass with three B and two P to 14 Si", "note": "Some have doubts on their state or path.", "r²SCAN": 2.87, "r²SCAN+rVV10": 2.85, "PBEsol": 2.52, "HSE06": 2.9, "DD-PBE0": 3.03}, {"member": "hydrogenated amorphous carbon (a-C:H) with 36% H", "note": "Some have doubts on their state or path.", "r²SCAN": 2.46, "r²SCAN+rVV10": 2.44, "PBEsol": 2.39, "HSE06": 2.48, "DD-PBE0": 2.46}, {"member": "hydrogenated amorphous silicon carbide (SiC:H) with 42% H", "note": "Some have doubts on their state or path.", "r²SCAN": 2.62, "r²SCAN+rVV10": 2.61, "PBEsol": 2.44, "HSE06": 2.7, "DD-PBE0": 2.7}, {"member": "hydrogenated amorphous silicon carbonitride (SiCN:H) with 21% H", "note": "Some have doubts on their state or path.", "r²SCAN": 2.94, "PBEsol": 2.56, "HSE06": 2.9}, {"member": "hydrogenated amorphous silicon carbonitride (SiCN:H) with 39% H", "note": "Some have doubts on their state or path.", "r²SCAN": 3.0, "r²SCAN+rVV10": 2.97, "HSE06": 3.08, "DD-PBE0": 3.14}, {"member": "hydrogenated amorphous silicon nitride (SiN:H) with 20% H", "note": "Some have doubts on their state or path.", "r²SCAN": 3.94, "r²SCAN+rVV10": 3.92, "PBEsol": 3.46, "HSE06": 3.9, "DD-PBE0": 3.93}, {"member": "hydrogenated amorphous silicon, with 10% H", "note": "Some have doubts on their state or path.", "r²SCAN": 3.27, "r²SCAN+rVV10": 3.27, "PBEsol": 2.63, "HSE06": 3.24, "DD-PBE0": 3.03}, {"member": "organosilicate glass (SiCOH) with CH₂ as a quarter of its bridges", "note": "Some have doubts on their state or path.", "r²SCAN": 1.95, "r²SCAN+rVV10": 1.93, "PBEsol": 1.77, "HSE06": 1.99, "DD-PBE0": 2.09}, {"member": "organosilicate glass (SiCOH) with one methyl group to each Si", "note": "Some have doubts on their state or path.", "r²SCAN": 1.79, "r²SCAN+rVV10": 1.77, "PBEsol": 1.62, "DD-PBE0": 1.95}, {"member": "phosphosilicate glass with one P to eight Si", "note": "Some have doubts on their state or path.", "r²SCAN": 2.86, "r²SCAN+rVV10": 2.83, "HSE06": 2.88, "DD-PBE0": 3.04}, {"member": "silicon-rich hydrogenated amorphous silicon nitride (SiN:H) with 13% H", "note": "Some have doubts on their state or path.", "r²SCAN+rVV10": 3.59, "PBEsol": 2.94, "HSE06": 3.48, "DD-PBE0": 3.5}]}]}